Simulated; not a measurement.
{"formula": "ScIr2Ga", "space_group": "P4/mmm", "property": "surface energy and work function", "of": {"face": "(1 1 1)", "termination": "ScIr2Ga, with ScIr2Ga at 2.23 Å beneath it as cut"}, "method": {"name": "r²SCAN on a slab", "program": "dft", "known_error": "In our r²SCAN tests, work functions were 0.2 eV too low on average and up to 0.7 (37 faces of 16 crystals), and five elements' mean surface energies within 21% of measurement; compounds' are untested."}, "notes": ["The surface stress is rough: in our test on one face of a metal, it went from 0.8 to 1.9 N/m with the mesh and the thickness.", "The slab is bare and stoichiometric. A learned potential (PET-OMat) chose its cut and starting positions, from which r²SCAN relaxed it. A reconstruction may have been missed, and no other thickness was tried.", "The values leave out spin–orbit coupling."], "values": {"surface_energy_J_per_m2": 1.77, "work_function_eV": 4.6, "tensile_surface_stress_averaged_over_directions_N_per_m": 3.7, "outer_atoms_move_out_from_slab_middle_A": {"Sc": 0.14, "Ga": 0.02, "Ir": -0.13}}, "structure": {"cell": {"a": 4.223, "c": 3.37}, "sites": [["Sc", "1a", 0, 0, 0], ["Ir", "2e", 0, 0.5, 0.5], ["Ga", "1c", 0.5, 0.5, 0]], "relaxed_in": "r²SCAN", "starting_structure": "a calculated one from the Alexandria database", "slab": {"atoms": 28, "thickness_A": 15.6, "surface_cell": {"a": 5.4, "b": 5.4, "gamma": 67.1}}}, "ground_state": {"method": "r²SCAN", "program": "dft", "energy_above_hull_meV_per_atom": 11, "magnetic_order": "none"}, "notes_on_the_results": {"notes": ["The cut breaks 14.9 Ir–Ga (2.70 Å), 14.9 Sc–Ir (2.70 Å), 7.4 Ir–Ir (2.99 Å), 7.4 Sc–Ga (2.99 Å) and 3.7 Sc–Sc (3.37 Å) bonds per nm², for the two new faces together.", "The remaining notes are on the crystal's structure and ground state.", "The crystal lies 11 meV per atom above another structure of this formula, one from the Materials Project in space group Fm-3m."]}, "run_times": {"this_property": ["The learned potential PET-OMat, first guess at the structure, which DFT may not use (4 atoms): 13 s on 4 vCPUs (Intel Xeon).", "The learned potential PET-OMat, screening and relaxations of candidate slabs, 3 runs (at most 112 atoms): from 20 s (1 face) to 2.2 min (13 faces) on 16 vCPUs (AMD EPYC), summing to 3.1 min.", "r²SCAN relaxation in a fixed cell, 3 runs (cell with vacuum): from 35 s (16 atoms, 99 k-points, 4 steps) to 78 s (28 atoms, 49 k-points, 7 steps) on 16 vCPUs (Intel Xeon), summing to 3.0 min.", "r²SCAN single point, 3 runs (cell with vacuum): from 45 s (16 atoms, 221 k-points) to 60 s (28 atoms, 100 k-points) on 16 vCPUs (Intel Xeon), summing to 2.7 min.", "r²SCAN single point, 3 runs: from 30 s (4 atoms, 3,536 k-points) to 34 s (4 atoms, 2,900 k-points) on 4 vCPUs (Intel Xeon), summing to 97 s.", "Together these used 2.5 vCPU-hours.", "These runs were for 3 cuts of its faces together."]}}